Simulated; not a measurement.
{"material": "amorphous Al₀.₉La₀.₁O₁.₅ on Ge₇Sn", "family": "amorphous insulators on silicon, germanium and other cubic channels", "design": {"channel": "Ge7Sn", "host": "Al", "guest": "La", "share": 0.1, "nitrogen": 0}, "what": "one periodic stack of amorphous Al₀.₉La₀.₁O₁.₅ and Ge₇Sn(001), with two interfaces", "formula": "Al54La6Sn12Ge76O106", "method": "A stack is periodic, with two abrupt interfaces on Ge₇Sn(001), and has no native oxide, interlayer, hydrogen or fixed charge. The insulator has just enough extra anions to take the electrons of the faces' cut bonds. The channel is an unstrained, ordered cell of eight atoms, and not a random alloy. The insulator was melted and quenched between the faces by the learned potential PET-MAD, with every mass set to 25 u, under restraints that keep the channel whole, its back bonds free of anions, the anions apart and the film unpolarised. Then r²SCAN relaxed it for up to about eight steps at one k-point, with the channel's inner planes held, and lined up the two sides by the potentials at their atoms. The insulator's edges are medians over 6 cells of the glass alone, which PET-MAD quenched and r²SCAN relaxed. They are from PBE0 with 1/ε∞ of exact exchange, in one snapshot of PET-MAD's zero-point and 300 K vibrations. The channel's edges are HSE06's at r²SCAN's lattice, with the valence edge raised as spin–orbit coupling raises r²SCAN's. The code is our DFT code, but for the channel's lattice and spin–orbit shift and the glass's ε∞, which are VASP's.", "check_against_measurements": {"summary": "This method failed its check, against internal photoemission from one group on 12 channels and photoemission from seven groups on silicon. Between channels, a change in the insulator's conduction edge over the channel's valence edge was 0.68 eV off (root mean square), where 0.5 was allowed and predicting no change gives 0.70. A change of insulator was 0.69 eV off for electrons, against 0.64, and 0.87 for holes, against 0.92. Without silica, both were about twice as far off as predicting no change. Against internal photoemission, the conduction edges of insulators other than silica lay 0.5 eV too low on silicon, on average, and 0.5 eV too high on germanium. Barriers for holes were 0.7 eV too high on average, and Al₂O₃'s and HfO₂'s on silicon 0.9 to 2.3 eV too high. Nine of the alloy channels weren't compared, SiGe among them. The channel's gap, which the barrier for electrons subtracts, is unchecked, as are the density, the permittivity and the bonds.", "properties": {}}, "caveats": ["The potential feels no long-range field, and it sets where the ions near the interface end up, and so the interface's dipole. Melting eight pairs again in r²SCAN moved their mean barriers by up to 0.7 eV, and the standard errors leave that out.", "A stack has a gap if r²SCAN gives it over 0.3 eV at its one k-point. The others are averaged in, and the mean is unsound if they are the majority.", "By our own rule, a cell is partly crystallised if its cations' strongest Bragg peak is over half a perfect crystal's. Glassy ones have 0.15 to 0.4 of it, and some lie between.", "The hybrid's gaps of these glasses can miss those of real films by about 2 eV either way. Silica's is 9.9 eV against a measured 8.9 (Afanas'ev and Stesmans, 2000)."], "caution": "Some of these results are doubtful; see the notes after them.", "against_photoemission": "This very pair wasn't compared. In the check's Al₂O₃ on Ge₇Sn, the insulator's conduction edge over the channel's valence edge is within 0.1 eV of one group's measured value, and the barrier for holes is 0.97 eV above what follows from that group's gap of the insulator. This design may miss by another amount.", "this_stack": {"electron_barrier_ev": null, "hole_barrier_ev": null, "r2scan_gap_at_one_k_point_ev": 0.165}, "mean_of_all_stacks": {"electron_barrier_ev": null, "hole_barrier_ev": null, "percent_with_a_gap": 30.0}, "partly_crystallised": false, "strongest_bragg_peak_of_the_cations": 0.255, "mean_atom_of_the_channel_faces": {"bonds_to_insulator_anions": 2.0, "bonds_to_insulator_cations": 0.125, "bonds_along_the_face": 0.0, "share_with_under_four_bonds": 0.062}, "largest_force_left_ev_angstrom": 0.098, "quench_ps": 13.8, "structure_from_learned_potential": {"lattice_angstrom": [[11.592, 0.0, 0.0], [0.0, 11.592, 0.0], [0.0, 0.0, 33.114]], "sites_fractional": [["Ge", 0.9585, 0.9865, 0.4442], ["Ge", 0.2579, 0.266, 0.4443], ["Ge", 0.0342, 0.5166, 0.4407], ["Ge", 0.2079, 0.7463, 0.4411], ["Ge", 0.5367, 0.0094, 0.4376], ["Ge", 0.7159, 0.2331, 0.44], ["Ge", 0.4691, 0.4804, 0.4466], ["Ge", 0.7654, 0.7675, 0.4384], ["Ge", 0.133, 0.3781, 0.3957], ["Sn", 0.3742, 0.12, 0.3987], ["Ge", 0.1039, 0.8808, 0.397], ["Sn", 0.3736, 0.6408, 0.4001], ["Ge", 0.6069, 0.3707, 0.3981], ["Sn", 0.8709, 0.1356, 0.3942], ["Ge", 0.6371, 0.878, 0.3918], ["Sn", 0.8752, 0.6141, 0.3965], ["Ge", 0.009, 0.2592, 0.351], ["Ge", 0.2402, 0.9935, 0.3531], ["Ge", 0.9975, 0.7509, 0.3505], ["Ge", 0.2544, 0.5022, 0.3518], ["Ge", 0.4963, 0.2494, 0.3505], ["Ge", 0.7518, 0.0007, 0.3481], ["Ge", 0.5068, 0.7566, 0.3513], ["Ge", 0.7378, 0.4898, 0.3528], ["Ge", 0.125, 0.125, 0.3078], ["Ge", 0.375, 0.375, 0.3078], ["Ge", 0.125, 0.625, 0.3078], ["Ge", 0.375, 0.875, 0.3078], ["Ge", 0.625, 0.125, 0.3078], ["Ge", 0.875, 0.375, 0.3078], ["Ge", 0.625, 0.625, 0.3078], ["Ge", 0.875, 0.875, 0.3078], ["Ge", 0.0041, 0.9959, 0.2655], ["Ge", 0.2459, 0.2541, 0.2655], ["Ge", 0.0041, 0.4959, 0.2655], ["Ge", 0.2459, 0.7541, 0.2655], ["Ge", 0.5041, 0.9959, 0.2655], ["Ge", 0.7459, 0.2541, 0.2655], ["Ge", 0.5041, 0.4959, 0.2655], ["Ge", 0.7459, 0.7541, 0.2655], ["Ge", 0.125, 0.375, 0.2202], ["Sn", 0.375, 0.125, 0.2202], ["Ge", 0.125, 0.875, 0.2202], ["Sn", 0.375, 0.625, 0.2202], ["Ge", 0.625, 0.375, 0.2202], ["Sn", 0.875, 0.125, 0.2202], ["Ge", 0.625, 0.875, 0.2202], ["Sn", 0.875, 0.625, 0.2202], ["Ge", 0.0041, 0.2541, 0.175], ["Ge", 0.2459, 0.9959, 0.175], ["Ge", 0.0041, 0.7541, 0.175], ["Ge", 0.2459, 0.4959, 0.175], ["Ge", 0.5041, 0.2541, 0.175], ["Ge", 0.7459, 0.9959, 0.175], ["Ge", 0.5041, 0.7541, 0.175], ["Ge", 0.7459, 0.4959, 0.175], ["Ge", 0.125, 0.125, 0.1327], ["Ge", 0.375, 0.375, 0.1327], ["Ge", 0.125, 0.625, 0.1327], ["Ge", 0.375, 0.875, 0.1327], ["Ge", 0.625, 0.125, 0.1327], ["Ge", 0.875, 0.375, 0.1327], ["Ge", 0.625, 0.625, 0.1327], ["Ge", 0.875, 0.875, 0.1327], ["Ge", 0.0069, 0.9934, 0.0864], ["Ge", 0.2475, 0.2529, 0.0901], ["Ge", 0.995, 0.506, 0.093], ["Ge", 0.2567, 0.7489, 0.0892], ["Ge", 0.4983, 0.0077, 0.0893], ["Ge", 0.7523, 0.2461, 0.0894], ["Ge", 0.5058, 0.5, 0.0899], ["Ge", 0.7393, 0.7629, 0.0904], ["Ge", 0.1174, 0.3816, 0.0532], ["Sn", 0.3791, 0.142, 0.0386], ["Ge", 0.151, 0.881, 0.0435], ["Sn", 0.4024, 0.6409, 0.0399], ["Ge", 0.6401, 0.3839, 0.0487], ["Sn", 0.8417, 0.0896, 0.0393], ["Ge", 0.6475, 0.9136, 0.0477], ["Sn", 0.8787, 0.6434, 0.046], ["Ge", 0.985, 0.2629, 0.0115], ["Ge", 0.2897, 0.9791, 0.9905], ["Ge", 0.034, 0.7493, 0.0022], ["Ge", 0.2281, 0.5188, 0.0099], ["Ge", 0.5016, 0.3103, 0.0015], ["Ge", 0.7389, 0.0793, 0.9609], ["Ge", 0.5282, 0.8045, 0.9977], ["Ge", 0.7739, 0.492, 0.001], ["Al", 0.7288, 0.7716, 0.5326], ["O", 0.5796, 0.798, 0.5462], ["Al", 0.7546, 0.2701, 0.8779], ["O", 0.9003, 0.1522, 0.7529], ["O", 0.2467, 0.8288, 0.4825], ["O", 0.2256, 0.0267, 0.9448], ["O", 0.6638, 0.2194, 0.721], ["O", 0.2365, 0.4473, 0.96], ["Al", 0.6012, 0.1343, 0.7621], ["Al", 0.9291, 0.0023, 0.54], ["La", 0.5888, 0.9583, 0.8756], ["Al", 0.3596, 0.5758, 0.82], ["Al", 0.6645, 0.1148, 0.5734], ["Al", 0.5069, 0.2152, 0.9129], ["Al", 0.7124, 0.3224, 0.8053], ["O", 0.2955, 0.8586, 0.7672], ["O", 0.9956, 0.8916, 0.8855], ["Al", 0.7955, 0.26, 0.5313], ["Al", 0.2928, 0.8478, 0.8226], ["Al", 0.5099, 0.3038, 0.5748], ["O", 0.6924, 0.3951, 0.8515], ["O", 0.2301, 0.1894, 0.4893], ["Al", 0.2233, 0.9785, 0.7431], ["O", 0.1331, 0.6312, 0.983], ["O", 0.3499, 0.953, 0.5447], ["O", 0.5386, 0.7444, 0.7461], ["O", 0.8238, 0.9032, 0.74], ["O", 0.6852, 0.0535, 0.7917], ["Al", 0.4278, 0.4832, 0.9309], ["O", 0.1933, 0.0527, 0.8667], ["O", 0.326, 0.6031, 0.9211], ["O", 0.3637, 0.7208, 0.6167], ["Al", 0.8539, 0.8675, 0.6008], ["Al", 0.3188, 0.8535, 0.6449], ["O", 0.3119, 0.2362, 0.8235], ["Al", 0.3853, 0.7526, 0.742], ["O", 0.7941, 0.3752, 0.7635], ["O", 0.183, 0.3841, 0.533], ["O", 0.1886, 0.7756, 0.5663], ["O", 0.3348, 0.5764, 0.549], ["O", 0.3931, 0.3193, 0.5402], ["Al", 0.1395, 0.3502, 0.9379], ["O", 0.4288, 0.0908, 0.9045], ["La", 0.0431, 0.1154, 0.9074], ["O", 0.7118, 0.625, 0.7841], ["Al", 0.2552, 0.6526, 0.585], ["La", 0.9166, 0.2002, 0.6228], ["Al", 0.2183, 0.8839, 0.5291], ["Al", 0.1963, 0.2301, 0.6269], ["Al", 0.4968, 0.9163, 0.5284], ["O", 0.23, 0.1014, 0.7739], ["O", 0.9043, 0.7496, 0.8179], ["O", 0.7085, 0.6343, 0.8679], ["Al", 0.5477, 0.3441, 0.735], ["Al", 0.9204, 0.0151, 0.7254], ["Al", 0.6431, 0.7009, 0.9156], ["O", 0.6148, 0.9719, 0.6919], ["O", 0.7682, 0.3006, 0.4826], ["Al", 0.8987, 0.4204, 0.9368], ["O", 0.5526, 0.5462, 0.9101], ["Al", 0.1298, 0.8095, 0.8859], ["Al", 0.5469, 0.6091, 0.7741], ["Al", 0.7481, 0.5163, 0.7494], ["O", 0.9233, 0.3144, 0.5523], ["O", 0.9883, 0.4384, 0.4818], ["O", 0.9092, 0.9873, 0.8112], ["O", 0.8922, 0.3781, 0.9907], ["O", 0.333, 0.4003, 0.4639], ["O", 0.2691, 0.845, 0.9032], ["O", 0.0113, 0.5324, 0.5633], ["Al", 0.1883, 0.1414, 0.8248], ["Al", 0.3564, 0.2021, 0.7729], ["Al", 0.8813, 0.8711, 0.9236], ["O", 0.5797, 0.2771, 0.7857], ["La", 0.6868, 0.7675, 0.7002], ["O", 0.9602, 0.0539, 0.491], ["Al", 0.3123, 0.9989, 0.8946], ["O", 0.8034, 0.5722, 0.7055], ["Al", 0.6119, 0.5208, 0.8629], ["Al", 0.0269, 0.4116, 0.5309], ["Al", 0.3588, 0.3759, 0.6898], ["O", 0.7652, 0.867, 0.6424], ["O", 0.5486, 0.6122, 0.6564], ["O", 0.6528, 0.2638, 0.5576], ["O", 0.1387, 0.8444, 0.8309], ["O", 0.8084, 0.2246, 0.8293], ["O", 0.6117, 0.7114, 0.969], ["O", 0.3943, 0.9737, 0.6263], ["O", 0.9718, 0.8195, 0.9616], ["O", 0.864, 0.0252, 0.9308], ["O", 0.1023, 0.672, 0.8973], ["O", 0.9516, 0.985, 0.5991], ["Al", 0.162, 0.5796, 0.9306], ["O", 0.8103, 0.1141, 0.5506], ["Al", 0.9169, 0.1416, 0.8064], ["O", 0.7686, 0.6578, 0.567], ["O", 0.5143, 0.5507, 0.8232], ["O", 0.713, 0.7162, 0.4845], ["O", 0.5673, 0.2443, 0.9602], ["O", 0.0992, 0.1281, 0.6477], ["O", 0.8699, 0.8666, 0.4572], ["O", 0.6289, 0.9914, 0.9461], ["Al", 0.141, 0.0032, 0.6709], ["O", 0.5951, 0.4871, 0.7439], ["O", 0.5038, 0.918, 0.4771], ["O", 0.3357, 0.5178, 0.6824], ["O", 0.4028, 0.8778, 0.9764], ["O", 0.3801, 0.6198, 0.7689], ["Al", 0.7631, 0.7116, 0.8268], ["O", 0.7528, 0.8124, 0.9092], ["O", 0.2848, 0.4689, 0.8425], ["O", 0.5139, 0.3583, 0.6813], ["O", 0.7201, 0.4371, 0.6389], ["O", 0.7826, 0.5149, 0.9478], ["O", 0.5137, 0.437, 0.5995], ["O", 0.1827, 0.5751, 0.6202], ["O", 0.2567, 0.1618, 0.5811], ["O", 0.0444, 0.1797, 0.829], ["O", 0.0726, 0.9787, 0.7203], ["La", 0.5377, 0.6055, 0.5615], ["O", 0.2796, 0.9971, 0.6945], ["Al", 0.5781, 0.4616, 0.6473], ["O", 0.4221, 0.3462, 0.9002], ["O", 0.6914, 0.8435, 0.8209], ["O", 0.3872, 0.3236, 0.7412], ["Al", 0.9849, 0.865, 0.8313], ["Al", 0.7716, 0.9326, 0.7896], ["Al", 0.8383, 0.471, 0.6669], ["O", 0.8809, 0.3303, 0.6844], ["O", 0.4874, 0.5082, 0.4994], ["O", 0.0701, 0.2418, 0.9657], ["O", 0.4575, 0.1074, 0.7507], ["O", 0.1293, 0.625, 0.4611], ["O", 0.6271, 0.1189, 0.4595], ["La", 0.47, 0.1095, 0.673], ["Al", 0.3976, 0.6364, 0.6615], ["O", 0.0909, 0.3357, 0.6164], ["O", 0.084, 0.9457, 0.5446], ["O", 0.4514, 0.4437, 0.982], ["O", 0.1645, 0.887, 0.637], ["O", 0.8186, 0.8853, 0.5484], ["Al", 0.373, 0.7318, 0.8954], ["O", 0.5159, 0.7778, 0.8975], ["O", 0.9623, 0.7601, 0.5994], ["Al", 0.0713, 0.4848, 0.6124], ["O", 0.3367, 0.7115, 0.8424], ["Al", 0.079, 0.8626, 0.5914], ["O", 0.3852, 0.9449, 0.8464], ["Al", 0.3353, 0.4514, 0.5184], ["Al", 0.8167, 0.2566, 0.7242], ["Al", 0.9053, 0.6204, 0.5871], ["O", 0.6372, 0.1834, 0.8869], ["Al", 0.7329, 0.008, 0.6618], ["O", 0.2986, 0.2616, 0.6636], ["Al", 0.3969, 0.0622, 0.5823], ["O", 0.4741, 0.1841, 0.6048], ["O", 0.0421, 0.4641, 0.9281], ["Al", 0.2545, 0.2481, 0.5369], ["O", 0.3596, 0.7666, 0.6896], ["O", 0.8692, 0.2951, 0.9094], ["Al", 0.3034, 0.3377, 0.8646], ["O", 0.5455, 0.0352, 0.5564], ["O", 0.86, 0.0733, 0.6814], ["O", 0.7047, 0.106, 0.6239], ["O", 0.188, 0.2844, 0.8947], ["O", 0.9352, 0.5353, 0.6329]]}, "structure_after_r2scan": {"lattice_angstrom": [[11.592, 0.0, 0.0], [0.0, 11.592, 0.0], [0.0, 0.0, 33.114]], "sites_fractional": [["Ge", 0.958, 0.9837, 0.442], ["Ge", 0.2563, 0.2644, 0.4423], ["Ge", 0.0319, 0.5126, 0.4388], ["Ge", 0.2063, 0.7415, 0.4391], ["Ge", 0.5351, 0.0084, 0.4359], ["Ge", 0.7119, 0.2314, 0.4386], ["Ge", 0.4666, 0.4784, 0.4458], ["Ge", 0.7633, 0.7668, 0.4359], ["Ge", 0.1307, 0.3761, 0.3947], ["Sn", 0.373, 0.1193, 0.3981], ["Ge", 0.1041, 0.8782, 0.3963], ["Sn", 0.3743, 0.6394, 0.3999], ["Ge", 0.6037, 0.3693, 0.3979], ["Sn", 0.8694, 0.1356, 0.3944], ["Ge", 0.6352, 0.8785, 0.3908], ["Sn", 0.8734, 0.6131, 0.3959], ["Ge", 0.0072, 0.2574, 0.35], ["Ge", 0.2391, 0.9921, 0.3521], ["Ge", 0.9965, 0.7498, 0.3498], ["Ge", 0.2542, 0.5001, 0.3513], ["Ge", 0.4955, 0.2482, 0.3497], ["Ge", 0.7518, 0.0002, 0.3475], ["Ge", 0.5065, 0.7559, 0.3503], ["Ge", 0.7368, 0.4886, 0.3519], ["Ge", 0.125, 0.125, 0.3078], ["Ge", 0.375, 0.375, 0.3078], ["Ge", 0.125, 0.625, 0.3078], ["Ge", 0.375, 0.875, 0.3078], ["Ge", 0.625, 0.125, 0.3078], ["Ge", 0.875, 0.375, 0.3078], ["Ge", 0.625, 0.625, 0.3078], ["Ge", 0.875, 0.875, 0.3078], ["Ge", 0.0041, 0.9959, 0.2655], ["Ge", 0.2459, 0.2541, 0.2655], ["Ge", 0.0041, 0.4959, 0.2655], ["Ge", 0.2459, 0.7541, 0.2655], ["Ge", 0.5041, 0.9959, 0.2655], ["Ge", 0.7459, 0.2541, 0.2655], ["Ge", 0.5041, 0.4959, 0.2655], ["Ge", 0.7459, 0.7541, 0.2655], ["Ge", 0.125, 0.375, 0.2202], ["Sn", 0.375, 0.125, 0.2202], ["Ge", 0.125, 0.875, 0.2202], ["Sn", 0.375, 0.625, 0.2202], ["Ge", 0.625, 0.375, 0.2202], ["Sn", 0.875, 0.125, 0.2202], ["Ge", 0.625, 0.875, 0.2202], ["Sn", 0.875, 0.625, 0.2202], ["Ge", 0.0041, 0.2541, 0.175], ["Ge", 0.2459, 0.9959, 0.175], ["Ge", 0.0041, 0.7541, 0.175], ["Ge", 0.2459, 0.4959, 0.175], ["Ge", 0.5041, 0.2541, 0.175], ["Ge", 0.7459, 0.9959, 0.175], ["Ge", 0.5041, 0.7541, 0.175], ["Ge", 0.7459, 0.4959, 0.175], ["Ge", 0.125, 0.125, 0.1327], ["Ge", 0.375, 0.375, 0.1327], ["Ge", 0.125, 0.625, 0.1327], ["Ge", 0.375, 0.875, 0.1327], ["Ge", 0.625, 0.125, 0.1327], ["Ge", 0.875, 0.375, 0.1327], ["Ge", 0.625, 0.625, 0.1327], ["Ge", 0.875, 0.875, 0.1327], ["Ge", 0.0077, 0.9898, 0.0867], ["Ge", 0.2479, 0.2512, 0.0903], ["Ge", 0.996, 0.5036, 0.0927], ["Ge", 0.2552, 0.7492, 0.0895], ["Ge", 0.4996, 0.006, 0.0891], ["Ge", 0.7504, 0.2469, 0.09], ["Ge", 0.5061, 0.4995, 0.0901], ["Ge", 0.7407, 0.7604, 0.0906], ["Ge", 0.1186, 0.3791, 0.0527], ["Sn", 0.3791, 0.1401, 0.0379], ["Ge", 0.1493, 0.878, 0.0428], ["Sn", 0.4001, 0.6406, 0.0407], ["Ge", 0.638, 0.3815, 0.0488], ["Sn", 0.8376, 0.0857, 0.0413], ["Ge", 0.6477, 0.9092, 0.0479], ["Sn", 0.877, 0.6383, 0.0449], ["Ge", 0.9847, 0.2577, 0.0126], ["Ge", 0.2893, 0.9754, 0.991], ["Ge", 0.0342, 0.7431, 0.0025], ["Ge", 0.2306, 0.5147, 0.0096], ["Ge", 0.5038, 0.3045, 0.0012], ["Ge", 0.7424, 0.0682, 0.9629], ["Ge", 0.5261, 0.7987, 0.9985], ["Ge", 0.774, 0.484, 0.0014], ["Al", 0.7256, 0.7631, 0.5304], ["O", 0.5762, 0.7898, 0.5436], ["Al", 0.7518, 0.2629, 0.8773], ["O", 0.8966, 0.1431, 0.7522], ["O", 0.2452, 0.8216, 0.4812], ["O", 0.2243, 0.0189, 0.9448], ["O", 0.6616, 0.2096, 0.7204], ["O", 0.2334, 0.4414, 0.9597], ["Al", 0.5982, 0.1255, 0.7615], ["Al", 0.9257, 0.9937, 0.5378], ["La", 0.5863, 0.9506, 0.875], ["Al", 0.3581, 0.5678, 0.8194], ["Al", 0.6616, 0.1065, 0.5722], ["Al", 0.506, 0.2061, 0.9128], ["Al", 0.7094, 0.3141, 0.8047], ["O", 0.2936, 0.8492, 0.7666], ["O", 0.9934, 0.8826, 0.8852], ["Al", 0.7936, 0.2511, 0.5298], ["Al", 0.2906, 0.8397, 0.822], ["Al", 0.5077, 0.2951, 0.573], ["O", 0.6893, 0.3874, 0.8508], ["O", 0.23, 0.1844, 0.4867], ["Al", 0.2206, 0.9686, 0.7422], ["O", 0.1348, 0.6267, 0.983], ["O", 0.3474, 0.9456, 0.543], ["O", 0.5366, 0.7349, 0.7447], ["O", 0.8201, 0.8953, 0.7394], ["O", 0.6802, 0.0438, 0.7916], ["Al", 0.4256, 0.475, 0.9306], ["O", 0.1925, 0.0452, 0.8669], ["O", 0.3244, 0.5953, 0.9208], ["O", 0.3581, 0.7124, 0.616], ["Al", 0.8506, 0.8567, 0.5986], ["Al", 0.3143, 0.8459, 0.6447], ["O", 0.3089, 0.2268, 0.823], ["Al", 0.3829, 0.7433, 0.7413], ["O", 0.7907, 0.3664, 0.7626], ["O", 0.1809, 0.3765, 0.5313], ["O", 0.1856, 0.7691, 0.5651], ["O", 0.3298, 0.5682, 0.5485], ["O", 0.3913, 0.3113, 0.5382], ["Al", 0.1367, 0.3436, 0.9379], ["O", 0.4279, 0.0811, 0.9048], ["La", 0.0443, 0.1068, 0.9082], ["O", 0.7099, 0.6155, 0.7836], ["Al", 0.2493, 0.6451, 0.5841], ["La", 0.9155, 0.1895, 0.6211], ["Al", 0.2149, 0.8765, 0.5276], ["Al", 0.1947, 0.2209, 0.6256], ["Al", 0.4937, 0.9093, 0.5261], ["O", 0.2283, 0.0907, 0.7735], ["O", 0.9028, 0.7401, 0.8182], ["O", 0.7063, 0.6266, 0.8677], ["Al", 0.5437, 0.3351, 0.7346], ["Al", 0.9175, 0.0065, 0.7246], ["Al", 0.6398, 0.694, 0.9153], ["O", 0.6132, 0.9622, 0.6899], ["O", 0.7658, 0.2962, 0.4817], ["Al", 0.8957, 0.4119, 0.9369], ["O", 0.5499, 0.5385, 0.9097], ["Al", 0.1276, 0.8005, 0.8855], ["Al", 0.5451, 0.6005, 0.7734], ["Al", 0.745, 0.5076, 0.7486], ["O", 0.9225, 0.3046, 0.5508], ["O", 0.9869, 0.4336, 0.4801], ["O", 0.9046, 0.9783, 0.8109], ["O", 0.8895, 0.3702, 0.9907], ["O", 0.3303, 0.3983, 0.4621], ["O", 0.2667, 0.8364, 0.903], ["O", 0.0078, 0.5228, 0.5619], ["Al", 0.1861, 0.1312, 0.8244], ["Al", 0.3534, 0.1925, 0.7723], ["Al", 0.8797, 0.8617, 0.9233], ["O", 0.5765, 0.2685, 0.785], ["La", 0.6835, 0.7584, 0.6981], ["O", 0.9552, 0.0496, 0.4894], ["Al", 0.3106, 0.9902, 0.8949], ["O", 0.7993, 0.5622, 0.7044], ["Al", 0.6098, 0.5132, 0.8626], ["Al", 0.0248, 0.4032, 0.529], ["Al", 0.3552, 0.3655, 0.6892], ["O", 0.7634, 0.8574, 0.6408], ["O", 0.5423, 0.6025, 0.6545], ["O", 0.6504, 0.2549, 0.5561], ["O", 0.1364, 0.8372, 0.8306], ["O", 0.8061, 0.2169, 0.8286], ["O", 0.6076, 0.7067, 0.9684], ["O", 0.3905, 0.9646, 0.625], ["O", 0.9698, 0.8091, 0.9613], ["O", 0.8641, 0.0162, 0.9318], ["O", 0.1013, 0.663, 0.8968], ["O", 0.9491, 0.974, 0.5977], ["Al", 0.1595, 0.5721, 0.9308], ["O", 0.808, 0.1057, 0.5497], ["Al", 0.914, 0.133, 0.8058], ["O", 0.7656, 0.6519, 0.566], ["O", 0.5128, 0.5445, 0.8228], ["O", 0.7129, 0.7118, 0.4819], ["O", 0.5681, 0.2376, 0.9597], ["O", 0.098, 0.1179, 0.6458], ["O", 0.8714, 0.8621, 0.4542], ["O", 0.6286, 0.9889, 0.9466], ["Al", 0.1372, 0.9938, 0.6701], ["O", 0.5922, 0.4782, 0.7433], ["O", 0.5026, 0.914, 0.4748], ["O", 0.3316, 0.5075, 0.6817], ["O", 0.4019, 0.8743, 0.9769], ["O", 0.3784, 0.6112, 0.7683], ["Al", 0.7614, 0.702, 0.8263], ["O", 0.7492, 0.8063, 0.909], ["O", 0.2856, 0.4593, 0.8417], ["O", 0.5106, 0.3486, 0.6809], ["O", 0.7155, 0.429, 0.6381], ["O", 0.7799, 0.5071, 0.9482], ["O", 0.5099, 0.427, 0.5983], ["O", 0.1779, 0.5659, 0.6189], ["O", 0.2549, 0.1546, 0.5794], ["O", 0.0422, 0.1677, 0.8284], ["O", 0.0697, 0.9702, 0.7196], ["La", 0.5302, 0.6016, 0.5624], ["O", 0.2763, 0.9855, 0.6934], ["Al", 0.5735, 0.4515, 0.6463], ["O", 0.42, 0.3367, 0.9001], ["O", 0.689, 0.8335, 0.8202], ["O", 0.3829, 0.3143, 0.7407], ["Al", 0.9823, 0.8569, 0.8309], ["Al", 0.7675, 0.9239, 0.789], ["Al", 0.8346, 0.4611, 0.6657], ["O", 0.8772, 0.3204, 0.6832], ["O", 0.4841, 0.5026, 0.4989], ["O", 0.0672, 0.2353, 0.9657], ["O", 0.455, 0.0998, 0.7495], ["O", 0.1279, 0.6201, 0.4587], ["O", 0.6258, 0.1158, 0.4584], ["La", 0.4692, 0.1002, 0.6715], ["Al", 0.3914, 0.6268, 0.6606], ["O", 0.0886, 0.3261, 0.6155], ["O", 0.08, 0.9377, 0.5425], ["O", 0.448, 0.4351, 0.9814], ["O", 0.1603, 0.8777, 0.6361], ["O", 0.8158, 0.8767, 0.5463], ["Al", 0.3702, 0.7231, 0.8948], ["O", 0.5129, 0.77, 0.8966], ["O", 0.9603, 0.7506, 0.5977], ["Al", 0.0673, 0.4747, 0.611], ["O", 0.3336, 0.7034, 0.8419], ["Al", 0.075, 0.8565, 0.5901], ["O", 0.3832, 0.9362, 0.8461], ["Al", 0.3332, 0.4445, 0.5172], ["Al", 0.8136, 0.2485, 0.7235], ["Al", 0.9022, 0.6113, 0.5857], ["O", 0.6341, 0.1757, 0.8856], ["Al", 0.7323, 0.9984, 0.6602], ["O", 0.2969, 0.251, 0.6625], ["Al", 0.3951, 0.0528, 0.5808], ["O", 0.4732, 0.1745, 0.6029], ["O", 0.0386, 0.4571, 0.9284], ["Al", 0.2525, 0.2404, 0.535], ["O", 0.3554, 0.7569, 0.689], ["O", 0.8661, 0.288, 0.9089], ["Al", 0.3015, 0.3286, 0.8643], ["O", 0.5443, 0.0251, 0.555], ["O", 0.8597, 0.0616, 0.6798], ["O", 0.7029, 0.0969, 0.6226], ["O", 0.1856, 0.2784, 0.8946], ["O", 0.9313, 0.5254, 0.6314]]}, "definitions": "The barrier for holes is the channel's valence edge less the insulator's, and that for electrons is the insulator's conduction edge less the channel's. By our own rule, the glass's valence edge passes over one filled level for every 20 anions, which in oxides usually puts it 0.2 to 0.7 eV under the highest, and with nitrogen can put it further. Its conduction edge passes over up to as many empty levels that are spread over fewer than ten atoms.", "notes_on_the_results": {"caveats": ["The channel has next to no gap in this calculation, and any that the real one has would lower the barrier for electrons."], "why_null": "Most of this design's stacks have no gap, so charge can cross their interfaces and pin the line-up. The mean barriers are left null, as are those of each stack with no gap."}, "run_times": ["r²SCAN and HSE06 on the channel's crystal in our DFT code (8 atoms): 55 s on 16 vCPUs (Intel Xeon).", "melt, quench and vibrations of the glass with PET-MAD, 6 runs (120 atoms): 2,777 to 2,895 s each on 4 vCPUs (AMD EPYC).", "r²SCAN relaxation of the glass in our DFT code, 6 runs (120 atoms): 106 to 367 s each on 16 vCPUs (AMD EPYC, Intel Xeon).", "levels of the glass in our DFT code, once with HSE06 and twice with dielectric-dependent PBE0, 6 runs (120 atoms): 172 to 497 s each on 16 vCPUs (AMD EPYC, Intel Xeon).", "melt and quench of the insulator on the channel with PET-MAD, 10 runs (254 atoms): 532 to 3,785 s each on 16 vCPUs (AMD EPYC, Intel Xeon).", "r²SCAN relaxation of the stack in our DFT code, 10 runs (254 atoms): 186 to 644 s each on 16 vCPUs (AMD EPYC, Intel Xeon)."]}